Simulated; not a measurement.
{"formula": "Sc2AuAl", "space_group": "P4/mmm", "property": "optical response and colour of a metal", "method": {"name": "r²SCAN", "program": "dft", "known_error": "In our tests on 21 metals, its reflectance near 633 nm missed the measured one by 4 percentage points in the median, but by 19 to 28 in copper, TiN and AuAl₂, and in an earlier test by 38 in VN."}, "notes": ["The spectrum is that of independent particles, without local fields or spin–orbit coupling. The free electrons' damping isn't calculated, but taken as 0.1 eV. The transitions between bands are smeared by 0.1 eV, and their lifetimes, which would smooth peaks and dips, are left out.", "A reflectance is a flat surface's at normal incidence, and the colour is that of its mirror reflection in daylight. They and ε are means over polarisations. The film is free-standing and has that mean ε, and the sunlight is AM1.5G. The sphere is far smaller than the wavelength, and a value for a range is a mean over photon energy.", "r²SCAN puts the filled d bands of Au too high, so any transitions from them begin too low, in a true metal by some tenths of an eV.", "The lowest plasmon is taken as the first energy at which ε₁ rises through zero with an ε₂ under 2, or under 5 if that zero is sharp. The strongest peak of energy loss can lie far higher. Over 8 eV ε₁ often grazes zero, so the plasmon can be many eV wide, and another zero could have counted. Its energy hasn't been tested against measurement."], "values": {"unscreened_plasma_energy_of_free_electrons_eV": 3.85, "least_unscreened_plasma_energy_over_polarisations_eV": 3.61, "polarisation_of_plasmon_and_onset": "along c", "lowest_plasmon_eV": 12.57, "interband_onset_eV": null, "reflectance_percent": {"450 nm": 42, "550 nm": 47, "633 nm": 47, "650 nm": 47}, "permittivity_at_633_nm": {"ε1": 1.3, "ε2": 15}, "interband_ε2": {"0.5 eV": 63, "0.75 eV": 34, "1 eV": 28, "1.25 eV": 20, "1.5 eV": 17, "2 eV": 14, "3 eV": 11, "5 eV": 8.3}, "colour_CIELAB": {"L*": 74, "a*": -2, "b*": 4, "C*": 5}, "sunlight_absorbed_by_an_opaque_piece_percent": 46, "daylight_through_a_10_nm_film_percent": 31, "width_of_hyperbolic_range_eV": 0.0, "absorption_of_a_small_sphere_in_water_um2_per_um3": {"400 to 700 nm": 19, "700 to 1350 nm": 7.5}, "mean_interband_ε2_from_800_to_2500_nm": 29}, "structure": {"cell": {"a": 4.554, "c": 3.726}, "sites": [["Sc", "2e", 0, 0.5, 0.5], ["Au", "1a", 0, 0, 0], ["Al", "1c", 0.5, 0.5, 0]], "relaxed_in": "r²SCAN", "starting_structure": "a calculated one from the Alexandria database"}, "ground_state": {"method": "r²SCAN", "program": "dft", "energy_above_hull_meV_per_atom": 60, "magnetic_order": "none"}, "notes_on_the_results": {"notes": ["The free electrons' plasma energy is 3.85 eV (3.6 across c and 4.3 along c). The plasmon is given for light polarised along c, where the crystal conducts best. That polarisation's ε₁ first rises through zero at 1.31 eV, but with an ε₂ of 16 that is too damped to count as a plasmon. The lowest zero that is sharp, or has little loss, is the plasmon at 12.57 eV.", "Up to 8 eV, the mean ε₂ of the transitions between bands has local peaks of 66 at 0.4 eV and 11 at 5.8 eV. For light polarised along c, the ε₂ of the transitions between bands is already over 1 at 0.3 eV, the lowest energy that is looked at, so no onset is given. A clear window, in which it stays under 1 just above the plasmon, is looked for only where the plasmon lies under 5 eV.", "At 633 nm, by axis, ε is 2.1 + 15i across c and −0.51 + 15i along c. Depending on the polarisation, it reflects 46% across c and 49% along c, a contrast of 3 points.", "The absorption of a small sphere of it in water has no strong, clear peak between 0.5 and 5 eV, but rises to 45 μm² per μm³ by 5 eV. The sphere's plasmon needs ε₁ near −3.5 and a small ε₂.", "From 1.68 eV to 2.69 eV, ε₁ is negative for one polarisation and positive for another, and that is the widest of several such stretches. But to count as hyperbolic it has to be larger in size than ε₂ in both, and no such range is 0.05 eV wide. Within that stretch it comes nearest at 2.39 eV, where ε is 0.98 + 14i across c and −0.91 + 12i along c."]}, "run_times": {"this_property": ["r²SCAN single point with independent-particle optics (4 atoms, 768 k-points, 384-point k-mesh for the optics, 57 bands, k·p interpolation between the k-points): 45 s on 4 vCPUs (Intel Xeon)."]}}